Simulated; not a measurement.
{"formula": "HfCoNiSn", "space_group": "F-43m", "property": "magnetic ground state among collinear orders", "method": {"name": "r²SCAN", "program": "dft", "known_error": "On metals of V to Ni other than oxides and halides in our tests, it told rightly whether a magnet has a net moment or is an antiferromagnet in 82 of 96, made strong magnets' net moments 14% too large on average, and gave moments to 13 of 22 that have no magnetic order. Its competing phases and elements may have used any of our builds. Put on one zero, their energies agreed within 0.13 meV per atom in nine of ten, but about one magnetic run in fifty ended in another state."}, "notes": ["The moments are spins alone, and a site's is that within a sphere whose radius is about 0.4 of its atom's shortest bond.", "The values with spin–orbit coupling rest on a further run, with no atom moved and the spins started along c. All the others leave it out.", "r²SCAN puts the magnetic metals Cr, Fe and Co too low in energy beside many of their compounds, so one that has been made can seem unstable, most of all where that element is among its competing phases.", "Plain r²SCAN's moments in the antiferromagnetic metals that we tested were about right where the measured ones are large, but 1 to 2 μB too high where those are about 2 μB or less. Plain r²SCAN also gives moments, small or large, to many metals that have no magnetic order."], "caution": "Some of these results are doubtful; see the notes after them.", "structure": {"cell": {"a": 6.244}, "sites": [["Hf", "4a", 0, 0, 0], ["Co", "4c", 0.25, 0.25, 0.25], ["Ni", "4d", 0.75, 0.75, 0.75], ["Sn", "4b", 0.5, 0.5, 0.5]], "relaxed_in": "r²SCAN", "starting_structure": "a calculated one from the Open Quantum Materials Database"}, "values": {"magnetic_order": "antiferromagnetic", "kind_of_order_is_decided_in_this_method": true, "net_moment_μB_per_formula_unit": 0.0, "site_moments_μB": {"Co": [1.42, -1.42], "Ni": [0.14, -0.14]}, "with_spin_orbit": {"sizes_of_spin_moments_μB": {"Co": 1.41, "Ni": 0.15}}, "without_it_on_the_same_k_points": {"sizes_of_spin_moments_μB": {"Co": 1.42, "Ni": 0.15}}, "list_of_orders": [{"order": "the ground state's order (spins opposed in half of the Co–Co pairs at 4.42 Å and all at 6.25 Å)", "energy_meV_per_magnetic_atom": -42}, {"order": "spins opposed in 2/3 of the Co–Co pairs at 4.42 Å and 1/3 at 6.25 Å", "energy_meV_per_magnetic_atom": -6.3}, {"order": "parallel spins", "energy_meV_per_magnetic_atom": 0}, {"order": "spins opposed in 2/3 of the Co–Co pairs at 4.42 Å and none at 6.25 Å", "energy_meV_per_magnetic_atom": 11.0}]}, "ground_state": {"method": "r²SCAN", "program": "dft", "energy_above_hull_meV_per_atom": 131}, "notes_on_the_results": {"notes": ["By their coarse meshes of k-points, the list's energies can be several meV off.", "Spins are opposed in half of the Co–Co pairs at 4.41 Å and in all at 6.24 Å. The spins form alternating (111) layers, 3.6 Å apart.", "This is the lowest state found from five collinear starts. The list's distances and energies, per Co, are from rougher runs with fewer k-points, on the structure relaxed from parallel spins. With the two compared states relaxed and with the full k-points, this state lies 48 meV per Co below parallel spins. The list leaves out the state without moments, which lies at +207.", "In its magnetic order, a distortion strains the crystal by up to 0.3% and shifts atoms by up to 0.02 Å, which is averaged out in the structure that is given."]}}